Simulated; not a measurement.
{"formula": "Rb2Ca2UO6", "space_group": "C2/m", "property": "effective masses", "method": {"name": "r²SCAN without spin–orbit coupling or phonons, as the bare bands' conductivity masses, averaged over each edge's carriers at 300 K", "program": "The DFT code and BoltzTraP2 26.3.1"}, "notes": ["A carrier's mass is the harmonic mean over directions.", "The distance to the next band is the least at one k-point, among the states within 0.1 eV of the edge.", "Values are capped at 50 mₑ. A heavier mass is only rough, and the interpolation's noise can make it far too light.", "In reality an actinide's 5f bands are much changed by spin–orbit coupling and by correlation, which are left out, so the figures for any edge that is made of them are only a rough guide.", "Coordinates of k are in the reciprocal axes of the conventional cell.", "The remaining notes are on the crystal's structure and ground state.", "Where empty 5f levels set the gap, that in r²SCAN can be far narrower than a hybrid functional's, and we haven't tested it against measurement.", "With spin–orbit coupling a gap in r²SCAN is usually too narrow, so it needn't be nearer the real one than the gap without."], "caution": "Some of these results are doubtful; see the notes after them.", "values": {"electron_mass_mₑ": "over 50", "electron_masses_by_direction_mₑ": {"at 4° from a": "over 50", "along b": "over 50", "at 4° from the normal to the ab plane": "over 50"}, "electron_density_of_states_mass_mₑ": 47, "effective_density_of_conduction_states_at_300_K_per_cm3": 8e+21, "conduction_bottom_at": "zone-boundary point k = (0.5, 0.5, −0.5)", "distance_to_the_next_conduction_band_eV": 0.72, "hole_mass_mₑ": 4.9, "hole_masses_by_direction_mₑ": {"along b": 2.8, "at 9° from the normal to the ab plane": 6.2, "at 9° from a": 12}, "hole_density_of_states_mass_mₑ": 7.1, "effective_density_of_valence_states_at_300_K_per_cm3": 4.8e+20, "valence_top_at": "zone-boundary point k = (0, 1, 0)", "distance_to_the_next_valence_band_eV": 0.03}, "structure": {"cell": {"a": 6.042, "b": 10.266, "c": 6.891, "beta": 108.34}, "sites": [["Rb", "4g", 0, 0.175, 0], ["Ca", "4h", 0, 0.3358, 0.5], ["U", "2c", 0, 0, 0.5], ["O", "4i", 0.2334, 0, 0.3313], ["O", "8j", 0.2055, 0.1526, 0.6676]], "relaxed_in": "r²SCAN", "starting_structure": "a calculated one from the Alexandria database"}, "ground_state": {"method": "r²SCAN", "program": "dft", "energy_above_hull_meV_per_atom": 34, "magnetic_order": "none"}, "notes_on_the_results": {"notes": ["The conduction band comes within 0.02 eV of its bottom at the zone-boundary point k = (0, 1, 0) too.", "Electrons, whose edge lies at the zone-boundary point k = (0.5, 0.5, −0.5): 1100 mₑ at 4° from a, 1900 along b and 9700 at 4° from the normal to the ab plane, with a harmonic mean of 1900. Their band comes within 0.02 eV of that edge at the zone-boundary point k = (0, 1, 0), where the gap counts as direct. Their density-of-states mass, with all bands and valleys, is 46.5 mₑ. At the edge's own wavevector, the next band lies 0.73 eV higher. Among the states within 0.1 eV of the edge, that vertical distance falls to about 0.72 eV.", "With spin–orbit coupling the conduction bottom is at Γ, so the electrons' masses may differ from these."], "on_the_method": {"known_error": "We have no test on bands as narrow as its electrons' and holes', whose masses depend strongly on the functional, and whose real carriers often hop as small polarons."}}, "run_times": {"this_property": ["r²SCAN single point with band energies, 3 runs (11 atoms, 48 k-points): from 9 s (bands at 1 k-point) to 20 s (bands at 77 k-points) on 4 vCPUs (Intel Xeon), summing to 43 s.", "r²SCAN single point with band energies, 3 runs (11 atoms, 48 k-points): from 6 s (bands at 299 k-points) to 21 s (bands at 320 k-points) on 16 vCPUs, summing to 35 s.", "BoltzTraP2, band interpolation and Boltzmann transport (11 atoms, 5 bands, 382 irreducible k-points): 9 s on 4 vCPUs (AMD EPYC).", "Together these used 13 vCPU-minutes."]}}